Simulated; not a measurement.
{"step": "Si–H + H in a bond of the channel → bare Si + H₂, in a cell of charge −1", "site": "a dangling bond on Si, backed by three Si", "place": "0.5 Å into the Si from interface 2, the lower (001) face of Si under Al₂O₃", "stack": "Al₂O₃ on Si(001)", "series": ["H that takes the H off one passivated site (at H126, a dangling bond on Si, backed by three Si) in a stack of Al₂O₃ on Si(001), by that H", "the step X–H + H in a bond of the channel → bare X + H₂, in a cell of charge −1 (X is the site's own atom), at the dangling bonds in a stack of Al₂O₃ on Si(001)"], "model": "The clean cell has 255 atoms and is 10.9 × 10.9 Å in the plane. It repeats 17 Å of Si and 15 Å of amorphous Al₂O₃, with no vacuum. The cell is a periodic stack of 17 Å of Si(001), at its own r²SCAN lattice in the plane, and 15 Å of amorphous Al₂O₃, of about 3.2 g/cm³. The channel's two faces have 24 Si–O and 4 Si–H bonds, and 2 Si–Si between their own atoms. The film has just enough oxygen to close every shell. The learned potentials NEP89 and PET-MAD melted the film and cooled it over about 110 ps, with restraints that kept the faces' chosen bonds, the layers and a small dipole, and kept it from crystallising. It was chosen from several such quenches for a clean gap and a weak field in the channel, in r²SCAN. r²SCAN made and undid 12 defects in it, to let it settle, and relaxed its atoms and its period. A real interface has many local structures, and this is only one model. The disorder of so small a cell leaves a built-in field of about 0.7 V/nm in the film, in HSE06, which shifts its levels with depth.", "method": "Plane-wave PAW DFT in our DFT code, with waves that fade out about a cutoff of 510 eV and end at 561, the one k-point (¼, ¼, ¼) and 0.01 eV of Gaussian smearing. A model of springs sketched routes for this step, with its possible partners and the sides from which they meet. A learned potential followed those, and proposed 3 routes. The meta-GGA r²SCAN took a single point at each one's top, and relaxed the ends of each, with all atoms free in a fixed lattice. It ran a climbing-image nudged elastic band of five inner images on 2 of them, and the one with about the lowest top is given, with a preference for the named bonds and for low ends. The screened hybrid HSE06 then relaxed that route's ends and band again. The values in the double range-separated hybrid HISS are single points on HSE06's structures. A charge's periodic images are removed by this study's own solution of Komsa and Pasquarello's model for layered dielectrics. A band edge is the bulk's in the same functional, lined up by the potential in its layer. Every functional's start, top and end were solved with a search for lower electronic states. This is one step at one site of one model, and another mechanism can be lower. The energies have no vibrations, tunnelling or temperature.", "known_errors": "Against 10 measured activation energies of H₂'s reaction with dangling bonds and of the H's loss, with zero-point terms, HSE06 was 0.35 eV off on average (16% of their size). That missed our marks, but beat predicting no change between like cases. The others' mean misses were: HISS 0.36 eV (17%), r²SCAN 0.39 eV (18%). At the Si and Ge of a channel, its barriers counted from H₂ in the gas were on average 0.33 eV too low (21%), and its energies to free an H atom 0.48 eV too high (18%). Some of the measured barriers count from H₂ dissolved in the oxide, which could move that first error by 0.1 eV (6%) either way. Those are all in Si, SiGe, SiC or SiO₂, and no other material's, passivant's or step's energy was checked. This stack's HSE06 barrier for holes from Si into amorphous Al₂O₃, as a mean over its interfaces, is 0.44 eV (14%) under the median of 4 laboratories' measurements, which span 0.8 eV. This stack's HSE06 barrier for electrons from the valence edge of Si into amorphous Al₂O₃, as a mean over its interfaces, is 0.74 eV (22%) under the median of 2 laboratories' measurements. In 162 cases drawn at random, a wider search from another seed found a top over 0.1 eV lower in r²SCAN for 11, by up to 1.05 eV (65% of its barrier). In 124 cases, VASP's r²SCAN barrier on the same structures differed by 0.01 eV on average (0.9%). A site alone was relaxed once from the clean stack's structure, with no search for lower forms. ", "notes": ["In HSE06 and r²SCAN H257 starts on Si1 alone, and not midway in a bond."], "conventions": "The reaction energy is the end's less the start's. Each is this route's own local minimum, with the reactants or the products side by side, and their lowest form can lie well under it. Atoms keep their numbers in the clean stack, but for added ones and the site's own H, which follow those, and z runs across the layers. Each near atom is given in one periodic image, so a bond may cross the cell's edge. An IAO charge is an atom's charge in our DFT code's intrinsic atomic orbitals. This thin cell's gap is wider than the bulk's, so it can hold a carrier on atoms that it would leave in a thick layer.", "bonds_in_HSE06": {"broken": ["Si1–H257", "Si8–H256"], "formed": ["H256–H257"]}, "barrier_eV": {"HSE06": 1.12, "HISS": 1.28, "r²SCAN": 1.03}, "reverse_barrier_eV": {"HSE06": 1.02, "HISS": 1.11, "r²SCAN": 1.04}, "reaction_energy_eV": {"HSE06": 0.11, "HISS": 0.17, "r²SCAN": -0.01}, "eV over the neutral dangling bond alone, H₂ in the gas and an electron at the conduction edge of Si": {"start": {"HSE06": -0.29, "HISS": -0.33, "r²SCAN": -0.15}, "top": {"HSE06": 0.83, "HISS": 0.95, "r²SCAN": 0.87}, "end": {"HSE06": -0.19, "HISS": -0.16, "r²SCAN": -0.17}}, "agreement_of_the_functionals": {"spread_of_the_barrier": "0.25 eV, or 22% of HSE06's barrier", "all_give_the_reaction_energy_one_sign": false}, "paths": {"HSE06": {"distance_along_it_angstrom": [0.0, 0.85, 1.59, 2.44, 3.43, 4.29, 5.39], "uncorrected_energy_eV": [0.0, 0.05, 0.26, 1.13, 0.43, 0.19, 0.12], "lengths_angstrom": {"Si1–H257": [1.56, 1.54, 1.53, 1.84, 2.59, 3.09, 3.36], "Si8–H256": [1.49, 1.49, 1.49, 1.74, 2.19, 2.42, 2.73], "Si16–H257": [2.51, 2.69, 2.71, 2.67, 3.13, 3.72, 4.02], "H256–H257": [2.84, 2.52, 1.99, 1.01, 0.76, 0.75, 0.75]}}, "r²SCAN": {"distance_along_it_angstrom": [0.0, 0.74, 1.5, 2.24, 3.2, 4.18, 5.3], "uncorrected_energy_eV": [0.0, 0.04, 0.31, 1.03, 0.36, 0.08, 0.0], "lengths_angstrom": {"Si1–H257": [1.56, 1.54, 1.53, 1.83, 2.58, 3.15, 3.4], "Si8–H256": [1.5, 1.5, 1.5, 1.73, 2.19, 2.44, 2.81], "Si16–H257": [2.55, 2.7, 2.7, 2.67, 3.14, 3.78, 4.07], "H256–H257": [2.79, 2.5, 1.88, 1.03, 0.76, 0.75, 0.75]}}}, "hydrogen's_vibrations_in_r²SCAN": {"moving_atoms_with_all_others_held": ["H256", "H257"], "harmonic_modes_per_cm": {"start": [593, 614, 687, 1094, 1728, 2089], "top": ["734i", 520, 807, 981, 1174, 1406], "end": [233, 278, 312, 406, 512, 4325]}, "zero_point_energy_to_add_eV": {"barrier": {"H": -0.119, "D": -0.084}, "reverse_barrier": {"H": -0.073, "D": -0.052}, "reaction_energy": {"H": -0.046, "D": -0.032}}}, "rates": {"about": "Estimates as (kT/h) exp(−barrier/kT), with any zero-point term above, and with no entropy or tunnelling. They are for atoms that already lie as at that end, so the supply of a reactant isn't in them. A barrier under 0.15 eV has none, nor has a path with no top between its ends, or an end that is held or that lies over a dip. The isotope ratio is from the harmonic partition functions of the modes above. An error of 0.1 eV is a factor of 18 at 125 °C, and of 6 at 400 °C.", "forward at 125 °C": {"log10_per_second": {"HSE06": 0.2, "HISS": -1.8, "r²SCAN": 1.4}, "spread_in_decades": 3.2, "rate_over_that_with_D_for_every_moving_H": 2.9}, "forward at 400 °C": {"log10_per_second": {"HSE06": 5.7, "HISS": 4.5, "r²SCAN": 6.3}, "spread_in_decades": 1.8, "rate_over_that_with_D_for_every_moving_H": 2.0}, "reverse at 125 °C": {"log10_per_second": {"HSE06": 0.9, "HISS": -0.2, "r²SCAN": 0.7}, "spread_in_decades": 1.1, "rate_over_that_with_D_for_every_moving_H": 3.6}, "reverse at 400 °C": {"log10_per_second": {"HSE06": 6.1, "HISS": 5.4, "r²SCAN": 5.9}, "spread_in_decades": 0.7, "rate_over_that_with_D_for_every_moving_H": 2.6}}, "electrons_in_HSE06": {"gap of Si, eV": 1.13, "start": {"iao_charges": {"H256": -0.09, "H257": -0.23, "Si8": 0.07, "Si1": 0.88, "Si16": -0.07}, "localised orbitals over the valence edge of Si": [{"eV": 0.03, "spin": "both", "filling": 1.0, "largest_shares": {"Si16": 0.09, "Si9": 0.07, "Si1": 0.05, "H257": 0.05}}]}, "top": {"iao_charges": {"H256": 0.03, "H257": -0.16, "Si8": -0.17, "Si1": 0.89, "Si16": -0.07}, "localised orbitals over the valence edge of Si": [{"eV": 0.28, "spin": "both", "filling": 1.0, "largest_shares": {"Si8": 0.21, "H257": 0.15, "Si16": 0.1, "H256": 0.1}}]}, "end": {"iao_charges": {"H256": 0.03, "H257": -0.01, "Si8": -0.33, "Si1": 0.93, "Si16": -0.05}, "localised orbitals over the valence edge of Si": [{"eV": 0.34, "spin": "both", "filling": 1.0, "largest_shares": {"Si8": 0.42}}]}}, "ends_in_HSE06": {"start": [{"atom": "H256", "bonds_angstrom": {"Si8": 1.495}}, {"atom": "H257", "bonds_angstrom": {"Si1": 1.563}}, {"atom": "Si8", "bonds_angstrom": {"H256": 1.495, "Si15": 2.333, "Si16": 2.351, "Si5": 2.412}, "bond_angles_degrees": [105.8, 107.3, 110.2, 110.3, 111.0, 112.0]}, {"atom": "Si1", "bonds_angstrom": {"H257": 1.563, "O119": 1.705, "O117": 1.782, "Si16": 2.348, "Si9": 2.515}}, {"atom": "Si16", "bonds_angstrom": {"Si19": 2.324, "Si1": 2.348, "Si8": 2.351, "Si22": 2.368}, "bond_angles_degrees": [94.5, 95.1, 100.0, 110.3, 123.2, 126.0]}], "end": [{"atom": "H256", "bonds_angstrom": {"H257": 0.747}}, {"atom": "H257", "bonds_angstrom": {"H256": 0.747}}, {"atom": "Si8", "bonds_angstrom": {"Si15": 2.376, "Si16": 2.38, "Si5": 2.43}, "bond_angles_degrees": [97.5, 98.5, 99.7]}, {"atom": "Si1", "bonds_angstrom": {"O119": 1.695, "O117": 1.723, "Si9": 2.351, "Si16": 2.375}, "bond_angles_degrees": [85.8, 103.5, 110.2, 115.4, 117.1, 119.6]}, {"atom": "Si16", "bonds_angstrom": {"Si22": 2.35, "Si1": 2.375, "Si8": 2.38, "Si19": 2.383}, "bond_angles_degrees": [99.5, 106.1, 107.7, 108.4, 111.0, 121.8]}]}, "near_atoms_in_HSE06_angstrom": {"start": {"H257": [-0.57, 0.83, 0.65], "H256": [-1.23, -1.85, -0.04], "Si1": [0.9, 1.09, 1.12], "O119": [1.71, 0.88, -0.37], "O117": [0.55, 2.74, 0.56], "Si8": [-1.65, -1.45, 1.34], "Si16": [0.18, -0.62, 2.56], "O203": [2.03, -1.84, -1.48], "Al163": [2.8, -0.48, -0.9], "Al182": [1.45, 2.6, -1.1], "O223": [0.53, -0.72, -3.4], "Si5": [-3.35, 0.24, 1.12], "Si6": [-0.96, 3.39, 1.12], "O123": [-3.7, 0.39, -0.46], "O207": [1.24, 1.99, -3.04], "O215": [-2.35, 0.44, -3.1], "Si13": [-2.44, 2.05, 2.39], "O124": [-1.87, 3.62, -0.18], "O122": [3.98, -0.86, 0.24], "Al218": [-1.18, -0.69, -3.97], "Si22": [-1.15, 0.8, 3.92], "Si9": [2.73, 2.14, 2.48], "O142": [0.48, 3.99, -1.71], "O184": [0.03, -3.56, -2.82], "Al160": [-3.95, 0.29, -2.17], "Si19": [1.54, -1.95, 3.89], "O121": [0.89, -4.47, -0.14], "O185": [-1.44, 3.1, -3.18], "O246": [-2.16, -2.16, -3.67], "Si15": [-2.65, -3.22, 2.48], "Al210": [-2.06, 1.8, -4.13], "Al136": [-1.79, -3.86, -3.16], "Si23": [-3.89, -1.9, 3.99]}, "top, those over 0.1 Å from the start": {"H257": [0.0, 0.0, 0.0], "H256": [-0.64, -0.79, -0.01], "Si1": [1.1, 0.99, 1.09], "O119": [2.06, 1.0, -0.32], "O117": [0.34, 2.42, 0.5], "Si16": [0.01, -0.53, 2.62], "O203": [2.08, -1.74, -1.55], "Al163": [2.96, -0.44, -0.97], "Si6": [-1.02, 3.28, 1.13], "Si13": [-2.53, 2.03, 2.44], "O122": [4.09, -0.92, 0.18], "Si22": [-1.22, 0.86, 4.0]}, "end, those over 0.1 Å from the start": {"H257": [-0.91, 0.95, -1.21], "H256": [-0.68, 0.31, -0.9], "Si1": [1.31, 1.15, 1.31], "O119": [1.89, 0.86, -0.25], "O117": [0.4, 2.43, 0.6], "Si8": [-1.54, -1.51, 0.93], "Si16": [0.02, -0.51, 2.42], "Al182": [1.43, 2.48, -1.1], "Si5": [-3.29, 0.17, 1.06], "Si6": [-1.0, 3.3, 1.17], "O122": [4.07, -0.9, 0.19], "Si9": [2.93, 2.27, 2.59], "O142": [0.49, 3.91, -1.63], "Si19": [1.51, -1.82, 3.74], "Si15": [-2.53, -3.1, 2.4]}}, "other_routes_in_r²SCAN": ["Its top lies 0.08 eV over the given one's."], "run_times": ["r²SCAN relaxation in our DFT code (255 atoms): 63 s on 16 vCPUs (AMD EPYC).", "r²SCAN single point with a search for lower states in our DFT code, 2 runs (254 to 255 atoms): 123 to 225 s each on 16 vCPUs (AMD EPYC, Intel Xeon).", "sketches of the reaction's routes from a model of springs: 3 s on 2 vCPUs (Intel Xeon).", "searches for saddles and their ends with a learned potential, and not DFT (256 atoms): 47 s on one shared H100.", "r²SCAN single point in our DFT code, 3 runs (256 atoms): 31 to 47 s each on 16 vCPUs (AMD EPYC, Intel Xeon).", "r²SCAN relaxation of a reaction's end in our DFT code, 6 runs (254 to 256 atoms): 64 to 335 s each on 16 vCPUs (AMD EPYC, Intel Xeon).", "r²SCAN relaxation of a reaction's end in our DFT code (256 atoms): 13 s on one H100.", "r²SCAN elastic band in our DFT code, 2 runs (256 atoms): 40 to 41 s each on one H100.", "r²SCAN single point with a search for lower states in our DFT code, 3 runs (256 atoms): 11 s each on one H100.", "HSE06 relaxation in our DFT code (255 atoms): 289 s on 16 vCPUs (AMD EPYC).", "HSE06 single point with a search for lower states in our DFT code (255 atoms): 433 s on 32 vCPUs (AMD EPYC).", "HSE06 relaxation of a reaction's end in our DFT code, 2 runs (256 atoms): 14 to 15 s each on one H100.", "HSE06 elastic band in our DFT code (256 atoms): 97 s on one H100.", "HSE06 single point with a search for lower states in our DFT code, 3 runs (256 atoms): 33 s each on one H100.", "HSE06 relaxation of a reaction's end in our DFT code (254 atoms): 18 s on one H200.", "HSE06 single point with a search for lower states in our DFT code (254 atoms): 29 s on one H200.", "HISS single point with a search for lower states in our DFT code, 3 runs (256 atoms): 47 to 65 s each on one H100.", "HISS single point with a search for lower states in our DFT code (255 atoms): 512 s on 32 vCPUs (AMD EPYC).", "HISS single point with a search for lower states in our DFT code (254 atoms): 68 s on one H200.", "r²SCAN displacements of hydrogen in our DFT code, 3 runs (256 atoms): 407 to 529 s each on 16 vCPUs (AMD EPYC 9755, Intel Xeon 6975P-C)."]}